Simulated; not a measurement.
{"formula": "BaHgO2", "space_group": "P6_322", "property": "band gap", "method": {"name": "HSE06, without phonons or spin–orbit coupling, but for the values that name the coupling", "program": "dft", "known_error": "In our tests on 150 semiconductors to which it gave 1 to 4 eV, HSE06 missed the measured gap by 0.3 eV on average, and was up to about 1 eV too narrow in ionic ones."}, "notes": ["HSE06's band edges were sought on its k-mesh, at points where the ground state's bands lie at or near their edges, and where its own levels pointed to a narrower gap. So a place that symmetry doesn't fix is usually taken from those bands, and is only rough.", "The change that spin–orbit coupling makes to the gap is from HSE06 made self-consistent with it.", "In our tests on 16 gaps under 4 eV, HSE06 with the coupling was 0.2 eV narrower than measured on average, and it can be 1 eV narrower in an ionic crystal.", "Coordinates of k are in the reciprocal axes of the conventional cell.", "The remaining notes are on the crystal's structure and ground state.", "A real form can lie above another if it is made at high pressure or temperature. DFT can also misrank two forms, as r²SCAN puts rutile above anatase, and hcp Co above bcc."], "values": {"band_gap_eV": 3.8, "gap_type": "indirect", "valence_top_at": "near k = (0, 0, 0.42)", "conduction_bottom_at": "Γ", "least_direct_gap_eV": 3.89, "least_direct_gap_at": "Γ", "band_gap_with_spin_orbit_eV": 3.72, "least_direct_gap_with_spin_orbit_eV": 3.81}, "structure": {"cell": {"a": 6.843, "c": 12.529}, "sites": [["Ba", "2a", 0, 0, 0], ["Ba", "4f", "1/3", "2/3", 0.0334], ["Hg", "6h", 0.8254, 0.6508, 0.25], ["O", "12i", 0.0377, 0.3509, 0.6109]], "relaxed_in": "r²SCAN", "starting_structure": "a calculated one from the Materials Project"}, "ground_state": {"method": "r²SCAN", "program": "dft", "energy_above_hull_meV_per_atom": 48, "band_gap_eV": 2.82, "band_gap_with_spin_orbit_eV": 2.78, "magnetic_order": "none"}, "notes_on_the_results": {"notes": ["At their nearest, the two edges' k-points lie 0.21 Å⁻¹ apart.", "The remaining notes are on the crystal's structure and ground state.", "The crystal lies 48 meV per atom above another structure of this formula, one from the Materials Project in space group R-3m."]}, "run_times": {"this_property": ["HSE06 single point with band energies, 2 runs (24 atoms): 38 s (18 k-points, bands at 1 k-point) and 89 s (32 k-points, bands at 3 k-points) on 16 vCPUs (AMD EPYC).", "HSE06+SOC single point with band energies (24 atoms, 18 k-points, bands at 1 k-point): 2.5 min on 32 vCPUs (AMD EPYC).", "Together these used 1.9 vCPU-hours."]}}